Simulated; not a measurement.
{"formula": "ThCN", "space_group": "C2/m", "property": "electric field gradients and quadrupole couplings", "method": {"name": "r²SCAN", "program": "dft", "known_error": "In our tests on 74 crystals, 83 quadrupole couplings of various elements lay typically 10% from the measured ones, and within 25% four times in five, though small ones can be far off."}, "notes": ["The gradients are for atoms at rest. Vzz is the tensor's principal value of largest size. A coupling is the size of eQVzz/h, for the isotope's tabulated quadrupole moment Q (Stone, IAEA, INDC(NDS)-0833, 2021).", "Spin–orbit coupling is left out, which can move the gradients at and beside Th. In our tests it moved some heavy elements' by next to nothing, and Bi's in Bi₂Se₃ by over half.", "We haven't compared a gradient at Th with measurement, so the known error doesn't cover it.", "The remaining notes are on the crystal's structure and ground state.", "The gap in r²SCAN is typically 20 to 30% too narrow, by our tests."], "structure": {"cell": {"a": 7.004, "b": 3.966, "c": 7.352, "beta": 94.67}, "sites": [["Th", "4i", 0.1811, 0, 0.1997], ["C", "4i", 0.4647, 0, 0.5756], ["N", "4i", 0.1543, 0, 0.8774]], "relaxed_in": "r²SCAN", "starting_structure": "a calculated one from the Materials Project"}, "values": {"sites": {"Th": {"Vzz_1e21_V_per_m2": 25.1, "asymmetry": 0.09, "isotope": "229Th", "quadrupole_coupling_size_MHz": 1891, "highest_NQR_line_MHz": 566}, "C": {"Vzz_1e21_V_per_m2": -6.4, "asymmetry": 0.03}, "N": {"Vzz_1e21_V_per_m2": -0.23, "asymmetry": 0.26, "Vzz_axis": "at 39° to its shortest bond (to Th)", "isotope": "14N", "quadrupole_coupling_size_MHz": 0.114, "highest_NQR_line_MHz": 0.093}}}, "ground_state": {"method": "r²SCAN", "program": "dft", "energy_above_hull_meV_per_atom": 30, "magnetic_order": "none"}, "notes_on_the_results": {"notes": ["By Löwdin's projections, N's p orbital along the axis of Vzz holds 1.37 electrons, and the two across it 1.36 each on average. These counts move charge from anions to cations, so they compare only between sites with like neighbours, and to about 0.03 electron. In our tests an imbalance of under 0.2 electron followed the gradient poorly."]}, "run_times": {"this_property": ["r²SCAN single point with electric field gradients (6 atoms, 384 k-points): 8 s on 4 vCPUs (AMD EPYC).", "r²SCAN single point (6 atoms, 384 k-points): 11 s on 4 vCPUs (AMD EPYC).", "Together these used 76 vCPU-seconds."]}}